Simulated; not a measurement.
{"formula": "TlCu3S2", "space_group": "C2/m", "property": "spin–orbit splittings at the band edges", "method": {"name": "r²SCAN with spin–orbit coupling", "program": "dft", "known_error": "In our tests on 11 semiconductors with no atom heavier than tellurium, r²SCAN's split-off energies were typically 5% under the measured ones (in Carrier and Wei, arXiv:cond-mat/0403409), while its gaps are usually too narrow, and its spin splittings have had only one test against measurement (Sakano et al., arXiv:1205.3005)."}, "notes": ["The bands, and so the gap, were made self-consistent with spin–orbit coupling, with no atom moved.", "The crystal has an inversion, which with time reversal keeps every level twofold, so no band's spins are split.", "Coordinates of k are in the reciprocal axes of the conventional cell.", "The remaining notes are on the crystal's structure and ground state.", "r²SCAN puts Cu's and Ag's filled d levels too high, so such a compound's gap is typically 0.6 to 1.1 eV too narrow, and can close.", "With spin–orbit coupling a gap in r²SCAN is usually too narrow, so it needn't be nearer the real one than the gap without."], "caution": "Some of these results are doubtful; see the notes after them.", "values": {"r²SCAN_gap_without_the_coupling_eV": 0.55, "r²SCAN_gap_with_the_coupling_eV": 0.42, "valence_top_at": "near k = (0.44, 0, −0.51)", "conduction_bottom_at": "near k = (0.01, 0.4, 0.01)", "valence_spin_splitting_meV": 0, "valence_spin_splitting_coefficient_α_eV_Å": 0, "conduction_spin_splitting_meV": 0, "conduction_spin_splitting_coefficient_α_eV_Å": 0}, "structure": {"cell": {"a": 14.425, "b": 3.808, "c": 8.417, "beta": 110.99}, "sites": [["Tl", "4i", 0.1393, 0, 0.0504], ["Cu", "4i", 0.0584, 0, 0.4046], ["Cu", "4i", 0.3131, 0, 0.5769], ["Cu", "4i", 0.4115, 0, 0.3625], ["S", "4i", 0.1865, 0, 0.6678], ["S", "4i", 0.4757, 0, 0.7681]], "relaxed_in": "r²SCAN", "starting_structure": "a calculated one from the Materials Project"}, "ground_state": {"method": "r²SCAN", "program": "dft", "energy_above_hull_meV_per_atom": 9, "magnetic_order": "none"}, "notes_on_the_results": {"notes": ["In so narrow a gap the coupling may have inverted the bands, which this calculation doesn't check.", "Without the coupling, neither edge is a threefold level that lies clear of the other bands, so no split-off energy is given.", "The remaining notes are on the crystal's structure and ground state.", "Learned potentials relaxed some other structures of this formula and put them higher, and DFT didn't calculate them, so one may still be lower."]}, "run_times": {"this_property": ["r²SCAN+SOC single point with band energies (12 atoms, 80 k-points, with a search for the band edges over many further k-points): 25 s on 16 vCPUs (AMD EPYC)."]}}